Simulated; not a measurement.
{"formula": "NbRhPt14", "space_group": "P4/mmm", "property": "orbital make-up of the electronic states", "method": {"name": "r²SCAN, with Löwdin's projections of the states", "program": "our DFT code", "known_error": "In our tests on 61 crystals, our DFT code and VASP agreed within 0.05 eV on a centre and 1 point on a share nine times in ten, but another choice of orbitals often changes a share by 10 to 60% of itself, and typically moves a centre by 0.1 eV, or by 0.3 for an early metal's d and 0.7 for a metal's p."}, "notes": ["Our DFT code projects the states on free atoms' orbitals, made orthogonal by Löwdin's method, and our own script averages over energy, so counts and shares are approximate.", "The values leave out spin–orbit coupling."], "caution": "The crystal's structure or ground state is in some doubt; see the notes after the results.", "structure": {"cell": {"a": 5.571, "c": 7.884}, "sites": [["Nb", "1a", 0, 0, 0], ["Rh", "1c", 0.5, 0.5, 0], ["Pt", "1b", 0, 0, 0.5], ["Pt", "1d", 0.5, 0.5, 0.5], ["Pt", "2e", 0, 0.5, 0.5], ["Pt", "2f", 0, 0.5, 0], ["Pt", "8r", 0.2494, 0.2494, 0.2438]], "relaxed_in": "r²SCAN", "starting_structure": "a calculated one from the Alexandria database"}, "values": {"filled_shells": null, "shares_at_the_fermi_level_percent": null}, "ground_state": {"method": "r²SCAN", "program": "our DFT code", "energy_above_hull_meV_per_atom": 34, "magnetic_order": "ferromagnetic", "kind_of_order_is_decided_in_this_method": false}, "notes_on_the_results": {"notes": ["A run for this analysis departs from the ground state's: a moment differs by 1.08 μB. So one of the two isn't converged, or they are in different states. For that reason its figures, which follow, don't count as the crystal's values. Filled states per atom, of the shells that this analysis covers, with their centre, and in brackets their mean energies around the 10% and the 90% mark: Nb 4d, 4.0 electrons at −3.89 eV (−6.65 to −0.94); Rh 4d, 8.2 electrons at −2.64 eV (−5.75 to −0.36); Pt 5d, 8.9 electrons at −3.50 eV (−6.15 to −0.73). Energies are from the Fermi level, and states are counted down to −12 eV, or −17 for Nb 4d. A shell may have gaps between its marks, and a little weight in a distant band can pull either one far out.", "A run for this analysis departs from the ground state's: a moment differs by 1.08 μB. So one of the two isn't converged, or they are in different states. For that reason its figures, which follow, don't count as the crystal's values. States at the Fermi level, per eV and per atom of each element: Nb 4d 0.339, Rh 4d 2.490 and Pt 5d 1.224. So the states there are 2% Nb 4d, 12% Rh 4d, 82% Pt 5d and 5% in other orbitals. All the states, of both spins, per eV and atom: 1.307 at the Fermi level. Below it they average 1.473 over 0.3 eV and 1.188 over 1.5 eV, and above it 1.039 and 0.615. Within 1.5 eV of the Fermi level, and averaged over about 0.1 eV, that density is highest (1.51) at −0.10 eV. It is lowest (0.36) at +1.05 eV.", "The remaining notes are on the crystal's structure and ground state.", "The magnetic order is undecided, since the lowest states are too close to rank with confidence. DFT often gives a metal weak moments that the real one lacks, so this one's may not be real.", "The moments vanish in a run with spin–orbit coupling, so the magnetic order that is given may exist only without it."]}, "run_times": {"this_property": ["Our DFT code, r²SCAN single point with density of states, 4 runs (16 atoms, 1,296-point k-mesh for the density of states, spin-polarised): from 2.4 min (245 k-points) to 7.3 min (700 k-points) on 16 vCPUs (Intel Xeon), summing to 18 min."]}}